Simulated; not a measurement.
{"formula": "Cs2K2Cd3O5", "space_group": "P-1", "property": "effective masses", "method": {"name": "r²SCAN without spin–orbit coupling or phonons, as the bare bands' conductivity masses, averaged over each edge's carriers at 300 K", "program": "The DFT code and BoltzTraP2 26.3.1", "known_error": "We have no test on bands as narrow as its holes', whose masses depend strongly on the functional, and whose real carriers often hop as small polarons, while in our tests the electrons' masses of 12 semiconductors were 8% off HSE06's."}, "notes": ["A carrier's mass is the harmonic mean over directions.", "The distance to the next band is the least at one k-point, among the states within 0.1 eV of the edge.", "The remaining notes are on the crystal's structure and ground state.", "The gap of an oxide of Zn, Cd, In or tetravalent Sn in r²SCAN is often half the real one."], "structure": {"cell": {"a": 6.581, "b": 9.202, "c": 9.448, "alpha": 65.91, "beta": 73.74, "gamma": 71.68}, "sites": [["Cs", "2i", 0.0523, 0.0799, 0.1504], ["Cs", "2i", 0.3922, 0.2099, 0.7483], ["K", "2i", 0.0547, 0.4498, 0.1957], ["K", "2i", 0.2426, 0.0696, 0.4783], ["Cd", "2i", 0.123, 0.642, 0.4077], ["Cd", "2i", 0.4026, 0.6829, 0.9955], ["Cd", "2i", 0.4341, 0.6682, 0.6713], ["O", "2i", 0.1121, 0.7532, 0.1554], ["O", "2i", 0.1824, 0.7796, 0.5236], ["O", "2i", 0.2315, 0.3775, 0.4607], ["O", "2i", 0.3184, 0.4982, 0.907], ["O", "2i", 0.4332, 0.8657, 0.7589]], "relaxed_in": "r²SCAN", "starting_structure": "a calculated one from the Materials Project"}, "values": {"electron_mass_mₑ": 0.37, "electron_masses_by_direction_mₑ": {"at 13° from c": 0.35, "at 13° from the normal to the bc plane": 0.37, "at 17° from b": 0.39}, "electron_density_of_states_mass_mₑ": 0.36, "effective_density_of_conduction_states_at_300_K_per_cm3": 5.4e+18, "conduction_bottom_at": "Γ", "distance_to_the_next_conduction_band_eV": 1.93, "hole_mass_mₑ": 4.6, "hole_masses_by_direction_mₑ": {"at 13° from [101]": 2.3, "at 23° from the normal to the bc plane": 6.0, "at 11° from the normal to the ac plane": 22}, "hole_density_of_states_mass_mₑ": 6.3, "effective_density_of_valence_states_at_300_K_per_cm3": 4e+20, "valence_top_at": "Γ", "distance_to_the_next_valence_band_eV": 0.01}, "ground_state": {"method": "r²SCAN", "program": "dft", "energy_above_hull_meV_per_atom": 0, "magnetic_order": "none"}, "run_times": {"this_property": ["r²SCAN single point with band energies, 5 runs (24 atoms, 24 k-points): from 18 s (bands at 62 k-points) to 51 s (bands at 320 k-points) on 16 vCPUs (AMD EPYC), summing to 3.2 min.", "BoltzTraP2, band interpolation and Boltzmann transport (24 atoms, 10 bands, 585 irreducible k-points): 8 s on 4 vCPUs (AMD EPYC).", "Together these used 51 vCPU-minutes."]}}